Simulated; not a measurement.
{"formula": "P4N3Cl11", "space_group": "R3", "property": "orbital make-up of the electronic states", "method": {"name": "r²SCAN+rVV10, with Löwdin's projections of the states", "program": "our DFT code", "known_error": "In our tests on 61 crystals, our DFT code and VASP agreed within 0.05 eV on a centre and 1 point on a share nine times in ten, but another choice of orbitals often changes a share by 10 to 60% of itself, and typically moves a centre by 0.1 eV, or by 0.3 for an early metal's d and 0.7 for a metal's p."}, "notes": ["Our DFT code projects the states on free atoms' orbitals, made orthogonal by Löwdin's method, and our own script averages over energy, so counts and shares are approximate.", "A shell's centre is the mean energy of the middle 80% of its filled states, over all its element's atoms, and its marks are the means around their 10% and 90% points. Its count includes its share of the bonds, so a formally empty shell has one too.", "What a shell has below the lowest energy that is counted, as in the 2s bands of N, O and F, is left out, so its count can be short.", "Energies are from the valence-band top, and states are counted down to −12 eV. A shell may have gaps between its marks, so its centre is a mean and needn't be a level. Weight in a distant band can pull a mark far out, and the centre too.", "The shares of the highest filled and the lowest empty state are means over any states that are degenerate with them. Those within 0.3 eV can differ, since a flatter band nearby can outweigh that state.", "The remaining notes are on the crystal's structure and ground state.", "In a crystal of molecules, the gap in r²SCAN+rVV10 was typically 35 to 45% narrower than by G₀W₀ in our tests."], "caution": "Some of these results are doubtful; see the notes after them.", "values": {"filled_shells": {"P 3p": {"electrons_per_atom": 1.5, "centre_eV": -6.76, "lower_mark_eV": -8.5, "upper_mark_eV": -4.3}, "N 2p": {"electrons_per_atom": 4.1, "centre_eV": -3.56, "lower_mark_eV": -8.4, "upper_mark_eV": -1.6}, "Cl 3p": {"electrons_per_atom": 5.2, "centre_eV": -3.49, "lower_mark_eV": -6.8, "upper_mark_eV": -1.0}}, "shares_within_0.3_eV_of_the_valence_band_top_percent": {"Cl 3p": 92, "N 2p": 2, "P 3p": 2, "the rest": 4}, "shares_within_0.3_eV_of_the_conduction_band_bottom_percent": {"Cl 3p": 46, "P 3p": 11, "N 2p": 2, "the rest": 41}, "shares_of_the_highest_filled_state_percent": {"Cl 3p": 92, "N 2p": 4, "P 3p": 1, "the rest": 3}, "shares_of_the_lowest_empty_state_percent": {"Cl 3p": 45, "P 3p": 5, "N 2p": 1, "the rest": 49}}, "structure": {"cell": {"a": 10.598, "c": 14.17}, "sites": [["P", "3a", 0, 0, 0], ["P", "9b", 0.021, 0.5441, 0.6849], ["N", "9b", 0.0536, 0.1616, 0.0362], ["Cl", "3a", 0, 0, 0.6249], ["Cl", "3a", 0, 0, 0.857], ["Cl", "9b", 0.0169, 0.729, 0.6714], ["Cl", "9b", 0.1751, 0.4106, 0.9012], ["Cl", "9b", 0.2153, 0.4466, 0.123]], "relaxed_in": "r²SCAN+rVV10", "starting_structure": "a measured one from the Crystallography Open Database"}, "ground_state": {"method": "r²SCAN+rVV10", "program": "our DFT code", "energy_above_hull_meV_per_atom": 18, "magnetic_order": "none"}, "notes_on_the_results": {"notes": ["The rest of the states lies in shells that aren't named, such as most elements' outer s, or in no orbital, as between the atoms. At the conduction-band bottom it is so large that the named shells are a poor description."]}, "run_times": {"this_property": ["Our DFT code, r²SCAN+rVV10 single point with density of states (18 atoms, 4×4×4 k-mesh, 8×8×8 k-mesh for the density of states): 69 s on 16 vCPUs (Intel Xeon)."]}}